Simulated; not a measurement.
{"formula": "Ba3ZnTiWO9", "space_group": "P6_3mc", "property": "surface energy and band edges", "of": {"face": "(1 1 -2 0)", "termination": "2 O, with O at 0.10 Å beneath it as cut"}, "method": {"name": "r²SCAN on a slab, with HSE06 for the band edges that are marked so", "program": "dft", "known_error": "In our tests on ten faces, ionisation energies were on average 0.4 eV off in HSE06 and 0.8 in r²SCAN, and up to 1.1 and 1.7 too low (MgO), and seven faces' affinities 0.3 and 0.4 eV off on average, and up to 0.9 and 1.2; the surface energy is untested."}, "notes": ["The band edges are the crystal's own, and leave out the face's states in the gap.", "The cut parts a slightly buckled plane of atoms, and a face that ends in the whole plane can have very different values.", "The cut breaks 28.0 Ba–O (2.87 to 2.95 Å) and 5.6 Zn–O (2.06 to 2.18 Å) bonds per nm², for the two new faces together.", "The slab is bare and stoichiometric. A learned potential (PET-OMat) chose its cut and starting positions, from which r²SCAN relaxed it, with its middle held. A reconstruction may have been missed.", "The values leave out spin–orbit coupling.", "The remaining notes are on the crystal's structure and ground state.", "In a wide-gap oxide of Ti, V, Nb, Ta, Mo or W, the gap in r²SCAN is typically 0 to 15% below the measured edge of absorption, by our tests."], "structure": {"cell": {"a": 5.81, "c": 14.192}, "sites": [["Ba", "2a", 0, 0, 0], ["Ba", "2b", "1/3", "2/3", 0.1476], ["Ba", "2b", "1/3", "2/3", 0.8382], ["Zn", "2a", 0, 0, 0.2413], ["Ti", "2b", "1/3", "2/3", 0.6022], ["W", "2b", "1/3", "2/3", 0.4017], ["O", "6c", 0.1717, 0.8283, 0.662], ["O", "6c", 0.1741, 0.8259, 0.3329], ["O", "6c", 0.4823, 0.5177, 0.4925]], "relaxed_in": "r²SCAN", "starting_structure": "a calculated one from the Materials Project", "slab": {"atoms": 180, "thickness_A": 17.4, "surface_cell": {"a": 10.06, "b": 14.19, "gamma": 90.0}}}, "values": {"surface_energy_J_per_m2": 0.93, "ionisation_energy_eV": 6.21, "electron_affinity_eV": 2.85, "ionisation_energy_hse06_eV": 6.95, "electron_affinity_hse06_eV": 2.54, "gap_at_face_eV": 3.18, "filled_surface_states_above_valence_top_eV": 0.18, "tensile_surface_stress_averaged_over_directions_N_per_m": 0.2, "outer_atoms_move_out_from_slab_middle_A": {"O": -0.14}}, "ground_state": {"method": "r²SCAN", "program": "dft", "energy_above_hull_meV_per_atom": 9, "magnetic_order": "none"}, "run_times": {"this_property": ["The learned potential PET-OMat, first guess at the structure, which DFT may not use (30 atoms): 14 s on 4 vCPUs (AMD EPYC).", "The learned potential PET-OMat, screening and relaxations of candidate slabs, 4 runs: from 2.2 min (at most 128 atoms, 1 face) to 11 min (at most 200 atoms, 5 faces) on 16 vCPUs, summing to 21 min.", "r²SCAN relaxation in a fixed cell, 7 runs (cell with vacuum): from 44 s (60 atoms, 6 k-points, 7 steps) to 14 min (120 atoms, 28 k-points, 6 steps) on 16 vCPUs (Intel Xeon), summing to 34 min.", "r²SCAN single point, 13 runs: from 39 s (60 atoms, 16 k-points) to 16 min (120 atoms, 60 k-points, cell with vacuum) on 16 vCPUs (Intel Xeon), summing to 45 min.", "r²SCAN single point, 2 runs (30 atoms): 49 s (36 k-points) and 58 s (40 k-points) on 4 vCPUs (Intel Xeon).", "r²SCAN single point with band energies, 3 runs (cell with vacuum): from 6.7 min (120 atoms, 8 k-points, bands at 18 k-points) to 22 min (120 atoms, 60 k-points, bands at 18 k-points) on 16 vCPUs (Intel Xeon), summing to 41 min.", "r²SCAN single point with band energies (30 atoms, 32 k-points, bands at 1 k-point): 28 s on 4 vCPUs (Intel Xeon).", "HSE06 single point, 4 runs: from 83 s (30 atoms, 32 k-points) to 4.2 min (120 atoms, 2 k-points, cell with vacuum) on 16 vCPUs (Intel Xeon), summing to 13 min.", "Together these used 41 vCPU-hours.", "These runs were for 3 cuts of its faces together."]}}